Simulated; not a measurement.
{"formula": "Pd7GaGe2", "space_group": "I4/mmm", "property": "electric field gradients and quadrupole couplings", "method": {"name": "r²SCAN", "program": "our DFT code", "known_error": "In our tests on 74 crystals, 83 quadrupole couplings of various elements lay typically 10% from the measured ones, and within 25% four times in five, though small ones can be far off."}, "notes": ["The gradients are for atoms at rest. Vzz is the tensor's principal value of largest size. A coupling is the size of eQVzz/h, for the isotope's tabulated quadrupole moment Q (Stone, IAEA, INDC(NDS)-0833, 2021). A site's number counts its element's sites in the structure's order."], "caution": "Some of these results are doubtful; see the notes after them.", "values": {"sites": {"Pd1": {"Vzz_1e21_V_per_m2": -4.39, "asymmetry": 0.0, "isotope": "105Pd", "quadrupole_coupling_size_MHz": 70.0, "highest_NQR_line_MHz": 21.0}, "Pd2": {"Vzz_1e21_V_per_m2": 0.98, "asymmetry": 0.0, "isotope": "105Pd", "quadrupole_coupling_size_MHz": 15.7, "highest_NQR_line_MHz": 4.71}, "Pd3": {"Vzz_1e21_V_per_m2": -3.21, "asymmetry": 0.65, "isotope": "105Pd", "quadrupole_coupling_size_MHz": 51.3, "highest_NQR_line_MHz": 14.4}, "Ga": {"Vzz_1e21_V_per_m2": -1.09, "asymmetry": 0.0, "Vzz_axis": "along c", "isotope": "69Ga", "quadrupole_coupling_size_MHz": 4.5, "highest_NQR_line_MHz": 2.25}, "Ge": {"Vzz_1e21_V_per_m2": -0.9, "asymmetry": 0.0, "isotope": "73Ge", "quadrupole_coupling_size_MHz": 4.24, "highest_NQR_line_MHz": 0.707}}}, "structure": {"cell": {"a": 4.008, "c": 19.499}, "sites": [["Pd", "2a", 0, 0, 0], ["Pd", "4d", 0, 0.5, 0.25], ["Pd", "8g", 0, 0.5, 0.0967], ["Ga", "2b", 0, 0, 0.5], ["Ge", "4e", 0, 0, 0.1716]], "relaxed_in": "r²SCAN", "starting_structure": "a guess, made by putting other elements into a known structure and scaling its cell"}, "ground_state": {"method": "r²SCAN", "program": "our DFT code", "energy_above_hull_meV_per_atom": 40, "magnetic_order": "none"}, "notes_on_the_results": {"notes": ["By Löwdin's projections, Ga's p orbital along the axis of Vzz holds 0.74 electrons, and the two across it 0.69 each on average. These counts move charge from anions to cations, so they compare only between sites with like neighbours, and to about 0.03 electron. In our tests an imbalance of under 0.2 electron followed the gradient poorly.", "The gradient at Pd1, Pd2 and Pd3 is what is left of large parts that cancel. In our repeats of gradients over 0.3 × 10²¹ V/m² that passed our other checks, our DFT code's and VASP's sizes differed by over a quarter at 3 of 36 sites of Pd and 12 of 55 of Pt.", "At Pd1, Pd2, Pd3 and Ge, a coarser mesh of k-points may change the gradient by up to a quarter, or by 0.04 × 10²¹ V/m² where it is small."]}, "run_times": {"this_property": ["Our DFT code, r²SCAN single point with electric field gradients, 2 runs (10 atoms): 13 s (1,600 k-points) and 16 s (2,700 k-points) on 16 vCPUs.", "Our DFT code, r²SCAN single point (10 atoms, 576 k-points): 18 s on 4 vCPUs (AMD EPYC).", "Together these used 8.9 vCPU-minutes."]}}